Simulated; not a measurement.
{"formula": "LaCr4N4", "space_group": "I4/m", "property": "magnetic ground state among collinear orders", "method": {"name": "r²SCAN", "program": "dft", "known_error": "On metals of V to Ni other than oxides and halides in our tests, it told rightly whether a magnet has a net moment or is an antiferromagnet in 82 of 96, made strong magnets' net moments 14% too large on average, and gave moments to 13 of 22 that have no magnetic order. Its competing phases and elements may have used one too. Put on one zero, their energies agreed within 0.13 meV per atom in nine of ten, but about one magnetic run in fifty ended in another state."}, "notes": ["The moments are spins alone, and a site's is that within a sphere whose radius is about 0.4 of its atom's shortest bond.", "Plain r²SCAN's moments in the antiferromagnetic metals that we tested were about right where the measured ones are large, but 1 to 2 μB too high where those are about 2 μB or less. Plain r²SCAN also gives moments, small or large, to many metals that have no magnetic order.", "r²SCAN puts the magnetic metals Cr, Fe and Co too low in energy beside many of their compounds, so this crystal's energy above the hull may be too high."], "caution": "Some of these results are doubtful; see the notes after them.", "structure": {"cell": {"a": 8.032, "c": 3.122}, "sites": [["La", "2a", 0, 0, 0], ["Cr", "8h", 0.1637, 0.384, 0], ["N", "8h", 0.2636, 0.6094, 0]], "relaxed_in": "r²SCAN", "starting_structure": "a calculated one, made by putting other elements into a structure from the Materials Project or the Crystallography Open Database and relaxing it with the learned potential PET-OMat"}, "values": {"magnetic_order": "antiferromagnetic", "kind_of_order_is_decided_in_this_method": true, "net_moment_μB_per_formula_unit": 0.0, "site_moments_μB": {"Cr": [2.08, -2.08], "N": [0.05, -0.05]}, "list_of_orders": [{"order": "the ground state's order (spins opposed in all of the Cr–Cr pairs at 2.80 Å, none at 2.94 Å, none at 3.09 Å and all at 4.05 Å)", "energy_meV_per_magnetic_atom": -208}, {"order": "spins opposed in all of the Cr–Cr pairs at 2.80 Å, all at 2.94 Å, none at 3.09 Å and none at 4.05 Å", "energy_meV_per_magnetic_atom": -174}, {"order": "spins opposed in half of the Cr–Cr pairs at 2.80 Å, half at 2.94 Å, all at 3.09 Å and half at 4.05 Å", "energy_meV_per_magnetic_atom": -111}, {"order": "spins opposed in half of the Cr–Cr pairs at 2.80 Å, half at 2.94 Å, none at 3.09 Å and half at 4.05 Å", "energy_meV_per_magnetic_atom": -96}, {"order": "parallel spins", "energy_meV_per_magnetic_atom": 0}]}, "ground_state": {"method": "r²SCAN", "program": "dft", "energy_above_hull_meV_per_atom": 76}, "notes_on_the_results": {"notes": ["By their coarse meshes of k-points, the list's energies can be several meV off.", "Spins are opposed in all of the Cr–Cr pairs at 2.76 Å and in none at 3.00 Å. The pairs that N bridges at over 140° are Cr–N–Cr at 4.04 Å (176°), all opposed.", "This is the lowest state found from 16 collinear starts. The list's distances and energies, per Cr, are from rougher runs with fewer k-points, on the structure relaxed from parallel spins. With the two compared states relaxed and with the full k-points, this state lies 232 meV per Cr below parallel spins. The list leaves out further states, from −91 up."]}}